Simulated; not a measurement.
{"formula": "Fe2PoBr8", "space_group": "C2/m", "property": "relaxed structure and formation energy", "method": {"name": "r²SCAN+U+rVV10 (U = 2.5 eV on Fe)", "program": "our DFT code", "known_error": "On oxides and halides with a U in our tests, it missed measured formation enthalpies by 0.03 eV per atom and volumes by 2% on average."}, "notes": ["DFT took every step of the relaxation. No distortion of lower symmetry was looked for, except any that an order of spins or orbitals brings, so the crystal may be unstable against one.", "The values with spin–orbit coupling rest on a further run, with no atom moved and the spins started along c. All the others leave it out. In our tests on six compounds, our DFT code and VASP differed by 0.01 eV per atom on average in the coupling's effect on the formation energy.", "The hull is built from a list of measured and predicted phases of these elements, in the same method. Most of those were relaxed by a learned potential and then loosely by DFT, which in a few left the potential's cell as it was.", "The energies of the metals with a U, and of O₂, F₂ and Cl₂, each have a shift that is fitted to measured formation enthalpies.", "The density takes Po's mass number as 209.", "A label such as Br1 counts that element's sites, in the structure's order.", "Nearly all the compounds of Po from which the hull is built are copies of like elements' compounds, so a missing competing phase is likelier than usual.", "Polonium has no stable isotope, so this crystal is radioactive.", "Its gap is called direct or indirect in the zone of the magnetic cell, which is twice as large as the crystal's primitive cell and folds its bands.", "Without spin–orbit coupling, the gap in r²SCAN+U+rVV10 of a compound of Pb, Bi or Po can be far wider than the real one, as it is in PbTe and Bi₂Te₃.", "With spin–orbit coupling a gap in r²SCAN+U+rVV10 is usually too narrow, so it needn't be nearer the real one than the gap without.", "r²SCAN+U+rVV10 can choose the wrong magnetic order, or give one to a crystal that really has none."], "caution": "Some of these results are doubtful; see the notes after them.", "values": {"formation_energy_eV_per_atom": -0.592, "energy_above_hull_meV_per_atom": 100, "band_gap_eV": 1.79, "gap_is_direct": false, "least_direct_gap_eV": 1.93, "density_g_per_cm3": 4.55, "volume_Å3_per_atom": 31.84, "magnetic_order": "antiferromagnetic", "kind_of_order_is_decided_in_this_method": true, "net_moment_μB_per_formula_unit": 0.0, "formation_energy_with_spin_orbit_eV_per_atom": -0.553, "band_gap_with_spin_orbit_eV": 1.05, "dimensions_of_bonding": 1, "is_polar": false, "nearest_neighbours_Å": {"Fe–Br": 2.34, "Po–Br": 2.78}, "neighbours": {"Fe": "4 Br (1 at 2.34, 1 at 2.48 and 2 at 2.55 Å) [FeBr₄ tetrahedron, angles 95 to 113°]", "Po": "6 Br (4 at 2.78 and 2 at 2.81 Å) [PoBr₆ octahedron, angles 85 to 95°]", "Br1": "1 Fe at 2.48 Å and 1 Po at 2.81 Å (Fe–Br–Po 119°)", "Br2": "1 Fe at 2.34 Å", "Br3": "1 Fe at 2.55 Å and 1 Po at 2.78 Å (Fe–Br–Po 88°)"}, "shortest_distances_of_other_pairs_Å": {"Fe–Po": 3.71}, "lowest_mixture_of_other_formulas": [{"formula": "FeBr2", "space_group": "P-3m1", "share_of_atoms": 0.545, "formation_energy_eV_per_atom": -0.838, "structure_is_from": "the Materials Project"}, {"formula": "PoBr4", "space_group": "Pnnm", "share_of_atoms": 0.455, "formation_energy_eV_per_atom": -0.515, "structure_is_by_analogy": true}], "energy_above_that_mixture_meV_per_atom": 100}, "structure": {"cell": {"a": 13.911, "b": 7.688, "c": 6.55, "beta": 90.46}, "sites": [["Fe", "4i", 0.1801, 0, 0.5851], ["Po", "2a", 0, 0, 0], ["Br", "4i", 0.1775, 0, 0.2069], ["Br", "4i", 0.3388, 0, 0.7046], ["Br", "8j", 0.0794, 0.244, 0.7367]], "relaxed_in": "r²SCAN+U+rVV10 (U = 2.5 eV on Fe)", "before_relaxation": {"source": "a guess, made by putting other elements into another crystal's structure, with its cell estimated from like compounds, by learned potentials and a fit to DFT's volumes", "space_group": "C2/m", "cell": {"a": 12.875, "b": 9.366, "c": 6.741, "beta": 98.83}, "sites": [["Fe", "4i", 0.1965, 0, 0.6482], ["Po", "2a", 0, 0, 0], ["Br", "4i", 0.1933, 0, 0.2989], ["Br", "4i", 0.3589, 0, 0.8016], ["Br", "8j", 0.1111, 0.1903, 0.7559]]}}, "notes_on_the_results": {"notes": ["The crystal's relaxation moved far from the starting structure.", "Through its 4 Br, Fe shares an edge with 1 Po, and a corner with 1 Po. Through its 6 Br, Po shares edges with 2 Fe, and corners with 2 Fe.", "The strongest bonds, judged by their lengths, form chains, and the shortest contact between those is Br–Br at 3.68 Å.", "The formation energy is relative to Fe's fitted energy, simple cubic Po and solid Br₂.", "Occupations of the d shells' natural orbitals, out of 1 for each spin, with U = 2.5 eV on Fe: Fe, majority 1.00 × 4, 0.99 and minority 0.98, 0.12, 0.10, 0.08, 0.04.", "The electrons with a U may settle in several states, and this is the lowest that a search found in this cell."]}, "run_times": {"relaxation_and_ground_state": ["Our DFT code, r²SCAN+U+rVV10 single point, 11 runs: from 29 s (11 atoms, 24 k-points, spin-polarised, light settings) to 3.2 min (11 atoms, 24 k-points, spin-polarised) on 4 vCPUs (Intel Xeon), summing to 13 min.", "Our DFT code, r²SCAN+U+rVV10 single point, 16 runs (spin-polarised, light settings): from 16 s (11 atoms, 60 k-points) to 58 s (22 atoms, 18 k-points) on 16 vCPUs, summing to 7.8 min.", "Our DFT code, r²SCAN+U+rVV10 search for the lowest filling of the orbitals, 2 runs (9 k-points, spin-polarised, light settings): 66 s (22 atoms) and 4.9 min (11 atoms) on 4 vCPUs (Intel Xeon).", "Our DFT code, r²SCAN+U+rVV10 relaxation, stopped by an error (11 atoms, 50 k-points, spin-polarised, 31 steps): 10 min on 16 vCPUs (Intel Xeon).", "Our DFT code, r²SCAN+U+rVV10 relaxation, 6 runs (spin-polarised): from 45 s (11 atoms, 50 k-points, 2 steps) to 15 min (22 atoms, 30 k-points, 28 steps) on 16 vCPUs (Intel Xeon), summing to 25 min.", "Our DFT code, r²SCAN+U+rVV10 single point with band energies, 4 runs (22 atoms, spin-polarised): from 50 s (12 k-points, bands at 10 k-points) to 1.7 min (72 k-points, bands at 18 k-points) on 16 vCPUs (Intel Xeon), summing to 5.2 min.", "Our DFT code, r²SCAN+U+rVV10+SOC single point with band energies, 2 runs (22 atoms, 12 k-points): 5.0 min (bands at 10 k-points) and 69 min (with a search for the band edges over many further k-points) on 16 vCPUs (Intel Xeon).", "Together these used 34 vCPU-hours."]}}